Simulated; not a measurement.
{"material": "amorphous Si₅₄Al₂₆B₂₀ oxynitride with 35% N", "family": "silicate glasses and oxynitrides", "design": {"base": "Si", "second": "B", "second_percent": 20, "third": "Al", "third_percent": 26, "fourth": null, "fourth_percent": 0, "nitrogen": 35}, "nominal_atomic_percent": {"Al": 10.37, "B": 7.98, "N": 21.04, "O": 39.07, "Si": 21.54}, "method": "One cell of this glass, which learned potentials quenched from the melt and DFT then relaxed. One cell's values scatter about the glass's. Springs kept the hot anions from pairing. So fast a quench leaves more disorder than a real glass has, and the composition may really crystallise or unmix. VASP then calculated the cells in r²SCAN+rVV10 at one k-point, without spin. A cell counts as relaxed if no force is over 0.15 eV/Å. A learned potential proposes how the ions follow a strain or a field, and directions in which it slides are pinned. That can leave one cell's modulus a fifth too high. The moduli are Voigt's averages, an upper bound. Neighbours are counted within 1.32 times the cation's usual distance to its three nearest anions, and their means are over the cations. The mean bond length averages each kind of bond's median. The formation energy is from the elements' crystals and molecules, whose runs had their own cutoff and k-meshes, with no correction. The electrons' responses are plain r²SCAN's. The spectrum is of independent electrons on a finer mesh, with the empty bands raised by HSE06's shift. Tauc's line is fitted where α is 30,000 to 200,000 per cm, and no gap is given where it ends well below the cells' lowest transitions. The index is at 633 nm, from ε∞ in a finite field, with that spectrum's dispersion.", "check_against_measurements": {"summary": "Against measurements on dense films and bulk glasses of oxides and oxynitrides, this method's mean error, and its root-mean-square error in a change, were: density 1% low and 5% (45 cases); Young's modulus 18% low and 21% (29 cases); index 1% high and 3% (34 cases); dielectric constant κ 3% low and 37% (76 cases); Tauc gap 13% low and 23% (31 cases, and 1 with no value). Over amorphous materials of all sorts, they were 1% high and 2% for 50 bond lengths, and 1% high and 13% for 53 coordination numbers. No formation energy or thermal conductivity was compared.", "properties": {"density": {"bar": "met", "least_change_taken_as_resolved": "12%"}, "Young's modulus": {"bar": "missed, with an error in a change of 21% (23% among films), against a bar of 11% and 64% for predicting no change", "least_change_taken_as_resolved": "26%"}, "refractive index": {"bar": "missed, with an error in a change of 4.1% among films, against a bar of 3.5% and 19% for predicting no change", "least_change_taken_as_resolved": "7%"}, "dielectric constant κ": {"bar": "missed, with an error in a change of 37% (45% among films), against a bar of 15% and 90% for predicting no change", "least_change_taken_as_resolved": "45%"}, "Tauc gap": {"bar": "missed, with an error in a change of 23%, against a bar of 9% and 39% for predicting no change", "least_change_taken_as_resolved": "26%"}, "mean bond length": {"bar": "missed, with an error in a change of 2.7% among films, against a bar of 2% and 22% for predicting no change", "least_change_taken_as_resolved": "4%"}, "mean coordination number": {"bar": "missed, with an error in a change of 13% (15% among films), against a bar of 10% and 69% for predicting no change", "least_change_taken_as_resolved": "17%"}}}, "caution": "Some of these results are doubtful; see the notes after them.", "atoms_in_the_cell": {"Al": 10, "B": 8, "N": 22, "O": 40, "Si": 23}, "density_g_per_cm3": 2.503, "youngs_modulus_gpa": 105.048, "mean_coordination": 3.78, "mean_bond_length_angstrom": 1.666, "formation_energy_ev_per_atom": -2.158, "bulk_modulus_gpa": 71.103, "shear_modulus_gpa": 41.893, "failures": [], "structure_from_the_learned_potential": {"cubic_cell_side_angstrom": 10.899, "positions_angstrom": {"Al": [[1.551, 9.512, 3.505], [7.412, 8.738, 3.963], [5.25, 5.909, 0.729], [1.012, 10.119, 8.975], [4.575, 5.986, 8.609], [2.583, 7.606, 7.403], [3.408, 7.851, 10.641], [0.364, 6.131, 0.286], [3.499, 1.317, 2.469], [8.734, 1.66, 6.004]], "B": [[7.517, 2.488, 0.519], [10.027, 3.444, 10.514], [3.012, 8.311, 4.819], [1.181, 0.88, 1.756], [2.598, 10.036, 6.53], [4.509, 6.348, 6.166], [10.128, 7.997, 9.611], [2.043, 3.887, 8.713]], "N": [[8.903, 2.858, 0.377], [8.161, 5.441, 5.704], [2.592, 7.882, 3.466], [2.328, 9.524, 5.214], [10.61, 6.683, 9.54], [4.245, 0.813, 0.908], [0.066, 9.069, 10.123], [10.639, 9.397, 3.252], [0.523, 1.663, 0.876], [4.685, 0.218, 9.471], [1.929, 0.202, 2.585], [5.337, 5.725, 5.089], [5.068, 7.704, 0.516], [3.662, 5.497, 7.041], [1.928, 0.589, 9.747], [3.0, 4.344, 4.583], [3.912, 7.761, 5.943], [5.816, 6.696, 7.291], [8.62, 7.415, 3.443], [9.237, 0.356, 10.382], [3.515, 0.234, 6.762], [10.599, 2.538, 9.449]], "O": [[2.283, 6.818, 0.756], [9.387, 0.815, 2.284], [3.465, 7.378, 8.933], [6.284, 4.048, 7.101], [8.214, 10.284, 4.199], [10.026, 3.051, 5.804], [10.107, 0.928, 4.794], [4.099, 5.773, 2.465], [10.638, 7.043, 1.629], [4.068, 1.092, 4.107], [7.199, 2.242, 5.435], [1.608, 5.14, 8.907], [5.898, 1.277, 7.422], [2.122, 9.365, 7.674], [8.951, 9.087, 1.256], [1.749, 1.726, 5.444], [1.027, 6.952, 7.106], [0.576, 3.116, 3.646], [6.455, 10.202, 0.426], [10.308, 5.441, 4.64], [4.78, 5.25, 10.118], [1.557, 5.31, 2.586], [8.264, 4.57, 3.23], [6.202, 8.896, 2.729], [10.748, 0.15, 8.049], [10.288, 4.964, 7.444], [8.64, 1.492, 7.703], [8.777, 8.423, 9.622], [6.734, 1.823, 10.508], [6.988, 2.611, 1.777], [10.711, 4.473, 0.119], [2.852, 2.949, 2.32], [6.631, 8.436, 5.435], [2.317, 3.161, 9.833], [4.307, 2.727, 6.098], [5.61, 3.82, 3.397], [6.641, 5.219, 1.392], [2.917, 9.447, 10.856], [2.2, 3.399, 7.402], [5.509, 9.518, 7.553]], "Si": [[1.963, 3.89, 3.246], [9.716, 4.753, 5.99], [3.375, 1.344, 5.498], [9.688, 1.384, 0.797], [2.578, 6.579, 2.384], [1.201, 2.014, 10.148], [9.773, 8.152, 2.376], [0.389, 5.989, 8.215], [3.321, 0.058, 10.512], [4.526, 4.9, 3.87], [6.03, 2.564, 6.494], [5.638, 0.66, 10.819], [9.596, 10.698, 3.538], [6.935, 4.076, 2.457], [8.786, 5.872, 4.074], [4.877, 0.089, 7.836], [9.734, 1.124, 8.834], [9.399, 9.582, 10.639], [6.579, 5.46, 6.268], [3.179, 4.105, 6.297], [5.573, 8.269, 6.567], [0.299, 2.195, 4.91], [5.916, 8.91, 1.202]]}}, "structure_relaxed_by_dft": {"cubic_cell_side_angstrom": 10.897, "positions_angstrom": {"Al": [[1.556, 9.511, 3.499], [7.398, 8.749, 3.962], [5.244, 5.877, 0.727], [1.013, 10.11, 8.964], [4.572, 5.983, 8.604], [2.583, 7.597, 7.404], [3.419, 7.84, 10.633], [0.379, 6.117, 0.307], [3.517, 1.312, 2.486], [8.733, 1.671, 5.99]], "B": [[7.525, 2.496, 0.526], [10.035, 3.455, 10.509], [3.012, 8.322, 4.816], [1.187, 0.891, 1.763], [2.584, 10.039, 6.527], [4.496, 6.347, 6.162], [10.121, 7.978, 9.623], [2.036, 3.877, 8.709]], "N": [[8.908, 2.878, 0.388], [8.158, 5.455, 5.709], [2.599, 7.886, 3.456], [2.318, 9.526, 5.209], [10.593, 6.661, 9.562], [4.247, 0.801, 0.92], [0.057, 9.066, 10.104], [10.64, 9.398, 3.256], [0.534, 1.679, 0.88], [4.679, 0.237, 9.473], [1.931, 0.213, 2.595], [5.33, 5.718, 5.088], [5.09, 7.681, 0.498], [3.645, 5.502, 7.039], [1.925, 0.576, 9.754], [2.994, 4.356, 4.578], [3.907, 7.769, 5.951], [5.803, 6.696, 7.286], [8.611, 7.425, 3.438], [9.235, 0.37, 10.382], [3.501, 0.241, 6.768], [10.603, 2.533, 9.449]], "O": [[2.288, 6.81, 0.743], [9.398, 0.827, 2.289], [3.468, 7.379, 8.928], [6.289, 4.046, 7.108], [8.208, 10.29, 4.188], [10.02, 3.061, 5.795], [10.104, 0.937, 4.794], [4.104, 5.764, 2.455], [10.656, 7.05, 1.639], [4.087, 1.093, 4.121], [7.197, 2.249, 5.421], [1.605, 5.131, 8.913], [5.89, 1.275, 7.403], [2.121, 9.359, 7.674], [8.962, 9.095, 1.257], [1.753, 1.738, 5.43], [1.018, 6.956, 7.121], [0.572, 3.123, 3.636], [6.453, 10.205, 0.421], [10.31, 5.456, 4.642], [4.753, 5.233, 10.111], [1.564, 5.307, 2.566], [8.257, 4.57, 3.238], [6.192, 8.893, 2.721], [10.75, 0.147, 8.039], [10.299, 4.953, 7.442], [8.642, 1.499, 7.692], [8.76, 8.415, 9.639], [6.724, 1.845, 10.512], [7.017, 2.568, 1.804], [10.758, 4.455, 0.132], [2.861, 2.939, 2.322], [6.618, 8.446, 5.435], [2.331, 3.146, 9.824], [4.305, 2.74, 6.098], [5.603, 3.801, 3.396], [6.63, 5.162, 1.374], [2.938, 9.433, 10.875], [2.178, 3.393, 7.389], [5.485, 9.514, 7.562]], "Si": [[1.966, 3.889, 3.235], [9.709, 4.766, 5.993], [3.378, 1.35, 5.505], [9.7, 1.401, 0.804], [2.58, 6.583, 2.378], [1.206, 2.011, 10.149], [9.778, 8.155, 2.378], [0.385, 5.985, 8.232], [3.32, 0.051, 10.522], [4.528, 4.895, 3.867], [6.03, 2.568, 6.487], [5.634, 0.674, 10.818], [9.597, 10.699, 3.538], [6.936, 4.044, 2.465], [8.782, 5.882, 4.07], [4.864, 0.095, 7.838], [9.737, 1.127, 8.828], [9.395, 9.594, 10.633], [6.573, 5.464, 6.27], [3.162, 4.111, 6.293], [5.564, 8.272, 6.568], [0.297, 2.205, 4.903], [5.915, 8.905, 1.189]]}}, "notes_on_the_results": {"known_limit": "Over the 6 cells of amorphous Si₅₄Al₂₆B₂₀ oxynitride with 35% N, 6 of the 48 B atoms have only two neighbours. The learned potential's fast quench often leaves such atoms, so boron's coordination here, and the properties that depend on it, needn't be a real glass's."}, "run_times": ["melt and quench on the learned potential PET-MAD-S 1.6 (with VASP's single points, to correct its pressure), 6 runs (98 to 103 atoms): 5,494 to 7,558 s each on 4 vCPUs (AMD EPYC).", "r²SCAN+rVV10 relaxation in VASP, 6 runs (98 to 103 atoms): 246 to 558 s each on 16 vCPUs (AMD EPYC, Intel Xeon).", "r²SCAN response to a field in VASP, 4 runs (98 to 103 atoms): 409 to 1,310 s each on 16 vCPUs (AMD EPYC, Intel Xeon).", "r²SCAN+rVV10 force constants in VASP, 4 runs (98 to 103 atoms): 427 to 755 s each on 16 vCPUs (AMD EPYC, Intel Xeon).", "r²SCAN+rVV10 elastic constants in VASP, 6 runs (98 to 103 atoms): 634 to 957 s each on 16 vCPUs (AMD EPYC).", "HSE06 levels in VASP, 4 runs (98 to 103 atoms): 94 to 135 s each on 16 vCPUs (AMD EPYC, Intel Xeon).", "r²SCAN optical spectrum in VASP, 4 runs (98 to 103 atoms): 337 to 621 s each on 16 vCPUs (AMD EPYC)."]}